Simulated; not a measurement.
{"material": "LaScO₃/Ba₀.₅Pb₀.₅TiO₃ on LaScO₃(001)", "family": "junctions of perovskite oxides", "design": {"substrate": "LaScO3", "face": "001", "first": "LaScO3", "second": "Ba0.5Pb0.5TiO3"}, "junction": "LaScO₃/Ba₀.₅Pb₀.₅TiO₃ on LaScO₃(001)", "structure": "perovskite", "substrate": "LaScO₃", "face": "(001)", "method": {"program": "dft", "version": "0.2.0 for most permittivities and relaxations of superlattices", "settings": "PAW at 520 eV. Each layer is relaxed in r²SCAN as a strained bulk crystal. Its band edges are those of a dielectric-dependent hybrid, which is PBE0 with its share of exact exchange set once to the inverse of the layer's electronic permittivity in r²SCAN. r²SCAN adds the shifts from a finer k-mesh and from spin–orbit coupling. The potentials at the atoms of an r²SCAN superlattice line up the two layers, whose middles are held while the interfaces relax, and the barriers are the mean of its two interfaces'."}, "check_against_measurements": {"summary": "The barrier for holes was compared with five measured junctions (Schafranek et al., 2011; Treske et al., 2015; Baniecki et al., 2017; Kim et al., 2019; Hoffmann et al., 2026), which are too few for a verdict. Two of the five are photoemission values that their authors think 0.3 and 0.4 eV too small, and two more junctions were left out since laboratories disagree. Its mean error was 0.58 eV in a value, more than the measured values' mean size of 0.34 eV, and 0.43 eV in a change between two junctions, which beats predicting no change (0.73 eV) only through one of the five. Two barriers calculated as 1.1 eV were measured as 0.16 and 0.30 eV, and one calculated as −0.54 eV as 0.15 eV. HSE06, which hadn't been chosen beforehand, did better on the same five, with 0.37 eV in a value and 0.16 eV in a change. The barrier for electrons did worse than predicting no change, with a mean error of 1.2 eV on six junctions, whose values were derived from valence offsets and gaps, or from tunnelling fits that their authors call underestimates (Kim et al., 2017 and 2019; Cho et al., 2021). Alloys and the gaps are unchecked.", "properties": {"barrier for holes": {"bar": "missed, with too few cases, an error in a change of 0.43 eV, against a bar of 0.35 and 0.73 for predicting no change, and an error in a value of 0.58 eV, against a bar of 0.17", "least_change_taken_as_resolved": "0.75 eV"}}, "failed": {"barrier for electrons": "an error in a change of 0.83 eV, against a bar of 0.13 and 0.27 for predicting no change"}}, "warnings": "An alloy is one small ordered cell, the interfaces are undoped, and the atoms don't vibrate. Whether a layer could be grown, or would relax its strain, separate or take another structure, is untested. Each bulk layer keeps a centre of inversion, so a ferroelectric is calculated unpolarised. The superlattice's free planes can polarise. In five junctions with a titanate, barring their moves in the plane changed the r²SCAN line-up by up to 0.05 eV. Relaxed in the DFT code's r²SCAN, eleven alloys' lattice constants lay from 0.1% below to 0.8% above the interpolated ones, so an alloy's strains can be out by that much. Two B cations in equal amounts are in rock-salt order, whose gap may be far from a random alloy's. The layers share an AO plane at one interface and a BO₂ plane at the other, and the barriers are the mean of the two. Those planes leave no charge even where the cations' valences differ, so any electron gas is left out.", "definitions": "The barrier for electrons is the second layer's conduction edge less the first's, and that for holes is the first's valence edge less the second's. Of the four methods, the last is the result, and the only one that the check against measurements speaks of. The substrate only sets the lattice in the plane. Strain is positive under tension, against a lattice that in an alloy is interpolated linearly between calculated ones.", "barriers_from_the_first_layer_into_the_second_eV": {"r²SCAN": {"electrons": -2.314, "holes": -0.205}, "HSE06": {"electrons": -2.571, "holes": -0.461}, "dielectric-dependent hybrid": {"electrons": -2.76, "holes": -0.738}, "that hybrid with spin–orbit coupling": {"electrons": -2.785, "holes": -0.737}}, "calculated_alignment": "straddling (type I)", "layers": [{"material": "LaScO₃", "is_an_ordered_model_of_an_alloy": false, "strains_along_the_cell_vectors_in_the_plane_percent": [0.0, 0.0], "principal_strains_in_the_plane_percent": [0.0, 0.0], "strain_along_the_growth_percent": -0.12, "mean_bonds_A": {"Sc–O": 2.104}, "mean_B_O_B_angles_degrees": {"in the plane": 149.3, "across the plane": 147.5}, "electronic_permittivity_r2scan": 4.64, "share_of_exact_exchange": 0.216, "orbitals_of_the_edges_r2scan": {"valence": {"O 2p": 0.96, "La 5p": 0.011, "La 5d": 0.019, "La 4f": 0.006}, "conduction": {"O 2p": 0.022, "Sc 3d": 0.63, "La 5d": 0.099, "La 4f": 0.249}}, "gap_eV": {"r²SCAN": 4.437, "HSE06": 5.776, "dielectric-dependent hybrid": 6.172, "that hybrid with spin–orbit coupling": 6.168}, "structure_before_relaxing_A": {"symbols": ["O", "O", "O", "O", "O", "O", "O", "O", "O", "O", "O", "O", "Sc", "Sc", "Sc", "Sc", "La", "La", "La", "La"], "cell": [[5.733, 0.0, 0.0], [0.0, 5.733, 0.0], [0.0, 0.0, 8.107]], "positions": [[1.289925, 1.576575, -0.202692], [4.156425, 1.289925, 0.202692], [1.576575, 4.443075, -0.202692], [4.443075, 4.156425, 0.202692], [0.286626, 0.0, 2.02675], [2.579874, 2.8665, 2.02675], [1.289925, 1.576575, 4.256192], [4.156425, 1.289925, 3.850808], [1.576575, 4.443075, 4.256192], [4.443075, 4.156425, 3.850808], [-0.286626, 0.0, 6.08025], [3.153126, 2.8665, 6.08025], [0.0, 0.0, 0.0], [2.8665, 2.8665, 0.0], [0.0, 0.0, 4.0535], [2.8665, 2.8665, 4.0535], [2.8665, 0.0, 2.02675], [0.0, 2.8665, 2.02675], [2.8665, 0.0, 6.08025], [0.0, 2.8665, 6.08025]]}, "structure_after_relaxing_A": {"symbols": ["O", "O", "O", "O", "O", "O", "O", "O", "O", "O", "O", "O", "Sc", "Sc", "Sc", "Sc", "La", "La", "La", "La"], "cell": [[5.733, 0.0, 0.0], [0.0, 5.733, 0.0], [0.0, 0.0, 8.097501]], "positions": [[1.182107, 1.69116, 7.6738], [4.048607, 1.17534, 0.423701], [1.684393, 4.55766, 7.6738], [4.550893, 4.04184, 0.423701], [0.56364, 0.175148, 2.024375], [2.30286, 3.041648, 2.024375], [1.182107, 1.69116, 4.472452], [4.048607, 1.17534, 3.625049], [1.684393, 4.55766, 4.472452], [4.550893, 4.04184, 3.625049], [5.16936, -0.175148, 6.073126], [3.43014, 2.691352, 6.073126], [0.0, 0.0, -0.0], [2.8665, 2.8665, -0.0], [0.0, 0.0, 4.048751], [2.8665, 2.8665, 4.048751], [2.921745, -0.229547, 2.024375], [-0.055245, 2.636953, 2.024375], [2.811255, 0.229547, 6.073126], [0.055245, 3.096047, 6.073126]]}}, {"material": "Ba₀.₅Pb₀.₅TiO₃", "is_an_ordered_model_of_an_alloy": true, "strains_along_the_cell_vectors_in_the_plane_percent": [2.27, 2.27], "principal_strains_in_the_plane_percent": [2.27, 2.27], "strain_along_the_growth_percent": -1.59, "mean_bonds_A": {"Ti–O": 2.002}, "mean_B_O_B_angles_degrees": {"in the plane": 179.3, "across the plane": 180.0}, "electronic_permittivity_r2scan": 6.77, "share_of_exact_exchange": 0.148, "orbitals_of_the_edges_r2scan": {"valence": {"O 2p": 0.764, "Pb 6s": 0.235}, "conduction": {"Ti 3d": 0.998}}, "gap_eV": {"r²SCAN": 1.919, "HSE06": 2.744, "dielectric-dependent hybrid": 2.674, "that hybrid with spin–orbit coupling": 2.646}, "structure_before_relaxing_A": {"symbols": ["O", "O", "O", "O", "O", "O", "O", "O", "O", "O", "O", "O", "Ti", "Ti", "Ti", "Ti", "Ba", "Pb", "Ba", "Pb"], "cell": [[5.733, 0.0, 0.0], [0.0, 5.733, 0.0], [0.0, 0.0, 7.82314]], "positions": [[1.289925, 1.576575, -0.195556], [4.156425, 1.289925, 0.195556], [1.576575, 4.443075, -0.195556], [4.443075, 4.156425, 0.195556], [0.286683, 0.0, 1.955785], [2.579817, 2.8665, 1.955785], [1.289925, 1.576575, 4.107126], [4.156425, 1.289925, 3.716014], [1.576575, 4.443075, 4.107126], [4.443075, 4.156425, 3.716014], [-0.286683, 0.0, 5.867355], [3.153183, 2.8665, 5.867355], [0.0, 0.0, 0.0], [2.8665, 2.8665, 0.0], [0.0, 0.0, 3.91157], [2.8665, 2.8665, 3.91157], [2.8665, 0.0, 1.955785], [0.0, 2.8665, 1.955785], [2.8665, 0.0, 5.867355], [0.0, 2.8665, 5.867355]]}, "structure_after_relaxing_A": {"symbols": ["O", "O", "O", "O", "O", "O", "O", "O", "O", "O", "O", "O", "Ti", "Ti", "Ti", "Ti", "Ba", "Pb", "Ba", "Pb"], "cell": [[5.733, 0.0, 0.0], [0.0, 5.733, 0.0], [0.0, 0.0, 7.802992]], "positions": [[1.424245, 1.442257, 7.802642], [4.308779, 1.442279, 0.000385], [1.424221, 4.290721, 7.802607], [4.308755, 4.290743, 0.000349], [0.00042, -6.3e-05, 1.950748], [2.866099, 2.866521, 1.950748], [1.424245, 1.442257, 3.901845], [4.308779, 1.442279, 3.901111], [1.424221, 4.290721, 3.901881], [4.308755, 4.290743, 3.901146], [5.73258, 6.3e-05, 5.852244], [2.866901, 2.866479, 5.852244], [-0.0, -0.0, 0.0], [2.8665, 2.8665, 0.0], [-0.0, -0.0, 3.901496], [2.8665, 2.8665, 3.901496], [2.866398, 2.5e-05, 1.950748], [-0.00045, 2.866583, 1.950748], [2.866602, -2.5e-05, 5.852244], [0.00045, 2.866417, 5.852244]]}}], "superlattice": {"thicknesses_A": {"Ba₀.₅Pb₀.₅TiO₃": 21.5, "LaScO₃": 26.3}, "atoms_held": [1, 3, 6, 8, 11, 14, 17, 20, 23, 26, 29, 31, 34, 36, 39, 42, 45, 48, 51, 53, 56, 59, 63, 66, 70, 73, 76, 79, 82, 85, 89, 92, 95, 98, 102, 105, 108, 111, 115, 118], "structure_before_relaxing_A": {"symbols": ["O", "O", "O", "O", "O", "O", "O", "O", "O", "O", "O", "O", "O", "O", "O", "O", "O", "O", "O", "O", "O", "O", "O", "O", "O", "O", "O", "O", "O", "O", "O", "O", "O", "Ti", "Ti", "Ti", "Ti", "Ti", "Ti", "Ti", "Ti", "Ti", "Ti", "Ti", "Ba", "Ba", "Ba", "Pb", "Pb", "Pb", "Ba", "Ba", "Pb", "Pb", "Pb", "O", "O", "O", "O", "O", "O", "O", "O", "O", "O", "O", "O", "O", "O", "O", "O", "O", "O", "O", "O", "O", "O", "O", "O", "O", "O", "O", "O", "O", "O", "O", "O", "O", "O", "O", "O", "O", "O", "O", "Sc", "Sc", "Sc", "Sc", "Sc", "Sc", "Sc", "Sc", "Sc", "Sc", "Sc", "Sc", "Sc", "La", "La", "La", "La", "La", "La", "La", "La", "La", "La", "La", "La", "La"], "cell": [[5.733, 0.0, 0.0], [0.0, 5.733, 0.0], [0.0, 0.0, 47.775106]], "positions": [[1.424245, 1.442257, 47.774756], [1.424245, 1.442257, 7.802642], [1.424245, 1.442257, 15.605634], [4.308779, 1.442279, 7.803377], [4.308779, 1.442279, 15.606369], [1.424221, 4.290721, 47.774721], [1.424221, 4.290721, 7.802607], [1.424221, 4.290721, 15.605599], [4.308755, 4.290743, 7.803341], [4.308755, 4.290743, 15.606333], [0.00042, 5.732937, 1.950748], [0.00042, 5.732937, 9.75374], [0.00042, 5.732937, 17.556732], [2.866099, 2.866521, 1.950748], [2.866099, 2.866521, 9.75374], [2.866099, 2.866521, 17.556732], [1.424245, 1.442257, 3.901845], [1.424245, 1.442257, 11.704837], [1.424245, 1.442257, 19.507829], [4.308779, 1.442279, 3.901111], [4.308779, 1.442279, 11.704103], [4.308779, 1.442279, 19.507095], [1.424221, 4.290721, 3.901881], [1.424221, 4.290721, 11.704873], [1.424221, 4.290721, 19.507865], [4.308755, 4.290743, 3.901146], [4.308755, 4.290743, 11.704138], [4.308755, 4.290743, 19.50713], [5.73258, 6.3e-05, 5.852244], [5.73258, 6.3e-05, 13.655236], [2.866901, 2.866479, 5.852244], [2.866901, 2.866479, 13.655236], [2.866901, 2.866479, 21.458228], [-0.0, -0.0, 0.0], [-0.0, -0.0, 7.802992], [-0.0, -0.0, 15.605984], [2.8665, 2.8665, 7.802992], [2.8665, 2.8665, 15.605984], [-0.0, -0.0, 3.901496], [-0.0, -0.0, 11.704488], [-0.0, -0.0, 19.50748], [2.8665, 2.8665, 3.901496], [2.8665, 2.8665, 11.704488], [2.8665, 2.8665, 19.50748], [2.866398, 2.5e-05, 1.950748], [2.866398, 2.5e-05, 9.75374], [2.866398, 2.5e-05, 17.556732], [5.73255, 2.866583, 1.950748], [5.73255, 2.866583, 9.75374], [5.73255, 2.866583, 17.556732], [2.866602, 5.732975, 5.852244], [2.866602, 5.732975, 13.655236], [0.00045, 2.866417, 5.852244], [0.00045, 2.866417, 13.655236], [0.00045, 2.866417, 21.458228], [1.182107, 1.69116, 23.058902], [1.182107, 1.69116, 31.156403], [1.182107, 1.69116, 39.253904], [4.048607, 1.17534, 23.906304], [4.048607, 1.17534, 32.003805], [4.048607, 1.17534, 40.101306], [4.048607, 1.17534, 0.423701], [1.684393, 4.55766, 23.058902], [1.684393, 4.55766, 31.156403], [1.684393, 4.55766, 39.253904], [4.550893, 4.04184, 23.906304], [4.550893, 4.04184, 32.003805], [4.550893, 4.04184, 40.101306], [4.550893, 4.04184, 0.423701], [0.56364, 0.175148, 25.506978], [0.56364, 0.175148, 33.604479], [0.56364, 0.175148, 41.70198], [2.30286, 3.041648, 25.506978], [2.30286, 3.041648, 33.604479], [2.30286, 3.041648, 41.70198], [1.182107, 1.69116, 27.955055], [1.182107, 1.69116, 36.052556], [1.182107, 1.69116, 44.150057], [4.048607, 1.17534, 27.107652], [4.048607, 1.17534, 35.205153], [4.048607, 1.17534, 43.302654], [1.684393, 4.55766, 27.955055], [1.684393, 4.55766, 36.052556], [1.684393, 4.55766, 44.150057], [4.550893, 4.04184, 27.107652], [4.550893, 4.04184, 35.205153], [4.550893, 4.04184, 43.302654], [5.16936, 5.557852, 21.458228], [5.16936, 5.557852, 29.555729], [5.16936, 5.557852, 37.65323], [5.16936, 5.557852, 45.750731], [3.43014, 2.691352, 29.555729], [3.43014, 2.691352, 37.65323], [3.43014, 2.691352, 45.750731], [-0.0, -0.0, 23.482603], [-0.0, -0.0, 31.580104], [-0.0, -0.0, 39.677605], [2.8665, 2.8665, 23.482603], [2.8665, 2.8665, 31.580104], [2.8665, 2.8665, 39.677605], [2.8665, 2.8665, -0.0], [-0.0, -0.0, 27.531354], [-0.0, -0.0, 35.628855], [-0.0, -0.0, 43.726356], [2.8665, 2.8665, 27.531354], [2.8665, 2.8665, 35.628855], [2.8665, 2.8665, 43.726356], [2.921745, 5.503453, 25.506978], [2.921745, 5.503453, 33.604479], [2.921745, 5.503453, 41.70198], [5.677755, 2.636953, 25.506978], [5.677755, 2.636953, 33.604479], [5.677755, 2.636953, 41.70198], [2.811255, 0.229547, 21.458228], [2.811255, 0.229547, 29.555729], [2.811255, 0.229547, 37.65323], [2.811255, 0.229547, 45.750731], [0.055245, 3.096047, 29.555729], [0.055245, 3.096047, 37.65323], [0.055245, 3.096047, 45.750731]]}, "structure_after_relaxing_A": {"symbols": ["O", "O", "O", "O", "O", "O", "O", "O", "O", "O", "O", "O", "O", "O", "O", "O", "O", "O", "O", "O", "O", "O", "O", "O", "O", "O", "O", "O", "O", "O", "O", "O", "O", "Ti", "Ti", "Ti", "Ti", "Ti", "Ti", "Ti", "Ti", "Ti", "Ti", "Ti", "Ba", "Ba", "Ba", "Pb", "Pb", "Pb", "Ba", "Ba", "Pb", "Pb", "Pb", "O", "O", "O", "O", "O", "O", "O", "O", "O", "O", "O", "O", "O", "O", "O", "O", "O", "O", "O", "O", "O", "O", "O", "O", "O", "O", "O", "O", "O", "O", "O", "O", "O", "O", "O", "O", "O", "O", "O", "Sc", "Sc", "Sc", "Sc", "Sc", "Sc", "Sc", "Sc", "Sc", "Sc", "Sc", "Sc", "Sc", "La", "La", "La", "La", "La", "La", "La", "La", "La", "La", "La", "La", "La"], "cell": [[5.733, 0.0, 0.0], [0.0, 5.733, 0.0], [0.0, 0.0, 47.775106]], "positions": [[1.319683, 1.434309, 47.351476], [1.424245, 1.442257, 7.802642], [1.32875, 1.433891, 15.613492], [4.308779, 1.442279, 7.803377], [4.226591, 1.474634, 15.636287], [1.496122, 4.435615, 47.335731], [1.424221, 4.290721, 7.802607], [1.352512, 4.326147, 15.588372], [4.308755, 4.290743, 7.803341], [4.241017, 4.285642, 15.62605], [0.114293, 5.639635, 1.913536], [0.00042, 5.732937, 9.75374], [0.024251, 5.75774, 17.578746], [2.868941, 2.837961, 2.001706], [2.866099, 2.866521, 9.75374], [2.664138, 2.89326, 17.561589], [1.445933, 1.393244, 3.937693], [1.424245, 1.442257, 11.704837], [1.378537, 1.40026, 19.663028], [4.349516, 1.349392, 3.868368], [4.308779, 1.442279, 11.704103], [4.237541, 1.477107, 19.405437], [1.476755, 4.254724, 3.934883], [1.424221, 4.290721, 11.704873], [1.422441, 4.412231, 19.711749], [4.332772, 4.222864, 3.841873], [4.308755, 4.290743, 11.704138], [4.205844, 4.363212, 19.512466], [5.714304, -0.094121, 5.847264], [5.73258, 6.3e-05, 13.655236], [2.963816, 2.865135, 5.866831], [2.866901, 2.866479, 13.655236], [2.974477, 2.71465, 21.413181], [-0.074063, 0.070751, -0.09313], [0.0, 0.0, 7.802992], [0.118367, -0.033574, 15.62608], [2.8665, 2.8665, 7.802992], [3.03207, 2.871992, 15.615206], [-0.012132, 0.174313, 3.882335], [0.0, 0.0, 11.704488], [0.101701, -0.027376, 19.566618], [2.732743, 2.952281, 3.884981], [2.8665, 2.8665, 11.704488], [3.095308, 2.892535, 19.545449], [2.832841, 0.040041, 1.920351], [2.866398, 2.5e-05, 9.75374], [2.917368, 0.002123, 17.569008], [5.488336, 3.132877, 2.031629], [5.73255, 2.866583, 9.75374], [6.000757, 2.74531, 17.515786], [2.855438, 5.767318, 5.861901], [2.866602, 5.732975, 13.655236], [-0.157648, 3.052039, 5.886199], [0.00045, 2.866417, 13.655236], [0.234587, 2.798458, 21.49944], [1.18855, 1.693931, 23.281528], [1.182107, 1.69116, 31.156403], [1.181325, 1.687389, 39.249351], [4.049194, 1.135627, 23.786181], [4.048607, 1.17534, 32.003805], [4.047577, 1.177023, 40.103942], [4.275038, 1.283315, -0.007854], [1.834179, 4.653175, 23.148095], [1.684393, 4.55766, 31.156403], [1.680809, 4.556694, 39.25349], [4.569797, 4.042507, 23.913499], [4.550893, 4.04184, 32.003805], [4.544589, 4.043837, 40.107192], [4.459109, 4.225627, 0.064987], [0.55432, 0.131898, 25.521888], [0.56364, 0.175148, 33.604479], [0.552232, 0.176464, 41.694019], [2.342432, 3.045061, 25.520888], [2.30286, 3.041648, 33.604479], [2.294993, 3.033486, 41.686107], [1.197814, 1.684703, 27.946091], [1.182107, 1.69116, 36.052556], [1.132605, 1.712643, 44.128242], [4.069249, 1.17559, 27.092646], [4.048607, 1.17534, 35.205153], [4.01151, 1.13655, 43.334391], [1.695675, 4.548383, 27.967647], [1.684393, 4.55766, 36.052556], [1.711093, 4.587122, 44.090556], [4.573192, 4.029486, 27.122241], [4.550893, 4.04184, 35.205153], [4.562279, 4.015157, 43.335424], [5.390661, 5.820362, 21.422413], [5.172528, 5.557841, 29.559664], [5.16936, 5.557852, 37.65323], [5.274074, 5.588329, 45.74514], [3.439509, 2.683633, 29.561108], [3.43014, 2.691352, 37.65323], [3.335302, 2.734389, 45.697182], [0.06885, -0.059764, 23.506124], [0.0, 0.0, 31.580104], [-0.004827, 0.000135, 39.670807], [2.886124, 2.855384, 23.520439], [2.8665, 2.8665, 31.580104], [2.863759, 2.863915, 39.670292], [2.848768, 2.913986, -0.078261], [0.008361, -0.011423, 27.537405], [0.0, 0.0, 35.628855], [0.011574, -0.014149, 43.702821], [2.890715, 2.866995, 27.53939], [2.8665, 2.8665, 35.628855], [2.831838, 2.851168, 43.7039], [2.942087, 5.504257, 25.482596], [2.921745, 5.503453, 33.604479], [2.913314, 5.492894, 41.696663], [5.717542, 2.614685, 25.50486], [5.677755, 2.636953, 33.604479], [5.669031, 2.63194, 41.706058], [2.954242, 0.132384, 21.477365], [2.815536, 0.226194, 29.556084], [2.811255, 0.229547, 37.65323], [2.825079, 0.170235, 45.726594], [0.064799, 3.092521, 29.548027], [0.055245, 3.096047, 37.65323], [-0.013699, 3.041132, 45.792215]]}}, "run_times": ["r²SCAN relaxation of a strained layer in the DFT code, 4 runs (20 atoms): 24 to 60 s each on 16 vCPUs (AMD EPYC, Intel Xeon).", "r²SCAN bands and permittivity of a strained layer in the DFT code, 2 runs (20 atoms): 61 to 73 s each on 16 vCPUs (AMD EPYC).", "r²SCAN, HSE06, dielectric-dependent hybrid and spin–orbit levels of a strained layer in the DFT code, 2 runs (20 atoms): 133 to 659 s each on 16 vCPUs (AMD EPYC, Intel Xeon).", "r²SCAN relaxation of the superlattice (120 atoms): 453 s on 16 vCPUs (Intel Xeon)."]}